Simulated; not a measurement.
{"formula": "Ca2MnAl2Si3O12(OH)", "space_group": "P2_1/m", "property": "a calculation that gave no result", "of": {"calculation": "Bader's analysis"}, "method": {"name": "Bader's analysis, for the crystal as relaxed in r²SCAN+U (U = 1.7 eV on Mn)", "program": "dft"}, "notes": ["The remaining notes are on the crystal's structure and ground state.", "In our tests on oxides, the gap in r²SCAN with a U missed measured ones by 0.5 eV on average, and was about as often too wide as too narrow.", "r²SCAN+U can choose the wrong magnetic order, or give one to a crystal that really has none."], "structure": {"cell": {"a": 8.834, "b": 5.698, "c": 10.131, "beta": 115.55}, "sites": [["Ca", "2e", 0.2473, 0.25, 0.3482], ["Ca", "2e", 0.4034, 0.25, 0.0713], ["Mn", "2e", 0.2959, 0.25, 0.7219], ["Al", "2a", 0, 0, 0], ["Al", "2c", 0, 0, 0.5], ["H", "2e", 0.0605, 0.25, 0.83], ["Si", "2e", 0.6602, 0.25, 0.4547], ["Si", "2e", 0.6833, 0.25, 0.7734], ["Si", "2e", 0.8138, 0.25, 0.1806], ["O", "2e", 0.0604, 0.25, 0.6322], ["O", "2e", 0.0891, 0.25, 0.934], ["O", "2e", 0.4882, 0.25, 0.3139], ["O", "2e", 0.5295, 0.25, 0.8178], ["O", "2e", 0.6104, 0.25, 0.5941], ["O", "2e", 0.9312, 0.25, 0.0915], ["O", "2e", 0.9554, 0.25, 0.3554], ["O", "4f", 0.2025, 0.5177, 0.1652], ["O", "4f", 0.2295, 0.5102, 0.5316], ["O", "4f", 0.3079, 0.5218, 0.8575]], "relaxed_in": "r²SCAN+U (U = 1.7 eV on Mn)", "starting_structure": "a calculated one from the Materials Project"}, "ground_state": {"method": "r²SCAN+U", "program": "dft", "energy_above_hull_meV_per_atom": 0, "magnetic_order": "antiferromagnetic"}, "notes_on_the_results": {"notes": ["The DFT code has no result, since this run didn't finish."]}, "run_times": {"this_calculation": ["r²SCAN+U single point with Bader charges, stopped by an error, 2 runs (88 atoms, 48 k-points, spin-polarised): 8.2 to 8.3 min each on 16 vCPUs (AMD EPYC).", "r²SCAN+U single point with Bader charges, stopped by an error (88 atoms, 48 k-points, spin-polarised): 12 min on 32 vCPUs (AMD EPYC).", "Together these used 11 vCPU-hours."]}}